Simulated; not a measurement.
{"formula": "CsHoSiS4", "space_group": "P2_12_12_1", "property": "dielectric response", "method": {"name": "r²SCAN perturbation theory for the field, and r²SCAN+rVV10 finite displacements for the vibrations, at 0 K", "program": "our DFT code", "known_error": "In our tests against measurements, in r²SCAN, electronic permittivities of main-group and closed-shell compounds were typically 4% too high (65 crystals), and static ones under 20 were 4% off (85, mostly measured at room temperature), but no tested crystal had 4f in the core without being an oxide."}, "notes": ["The indices and the reflectance, at normal incidence, hold well below the gap and above the vibrations, and the polarisability is by Clausius and Mossotti's relation. A single permittivity is a mean over directions, and the single index and the reflectance follow from the mean electronic permittivity. The principal indices are listed lowest first, and the birefringence is their spread.", "Tensors have x along a and y in the plane of a and b, and a Born tensor is that of the atom at its site's listed position, with a row for each direction of the field. An element's sites are numbered in the structure's order.", "The listed frequencies are harmonic, at Γ and transverse, with each degenerate set given once. Stability away from Γ wasn't calculated.", "The static permittivity is for a cell that keeps its shape, so it leaves out any part from a piezoelectric strain.", "The remaining notes are on the crystal's structure and ground state.", "Ho is calculated as trivalent, with its 4f electrons held in the core, so their moment and levels are left out. Its PAW file is pslibrary's, regenerated with an added f projector that was set by agreement with VASP.", "The gap in r²SCAN+rVV10 is usually too narrow, but the 4f levels that are left out, above all Pr's and Tb's, can really lie inside a wide gap, and make the real one narrower still."], "caution": "Some of these results are doubtful; see the notes after them.", "values": {"static_permittivity": 8.94, "electronic_permittivity": 4.33, "ionic_permittivity": 4.61, "refractive_index": 2.08, "principal_refractive_indices": [1.953, 2.12, 2.16], "birefringence": 0.207, "reflectance_below_the_gap": 0.123, "electronic_polarisability_Å3_per_formula_unit": 23.0, "static_permittivity_tensor": [[11.1, 0, 0], [0, 9.36, 0], [0, 0, 6.31]], "electronic_permittivity_tensor": [[4.67, 0, 0], [0, 4.5, 0], [0, 0, 3.81]], "born_charges_e": [{"site": "Cs", "mean": 1.44, "tensor": [[1.16, -0.01, -0.02], [-0.01, 1.27, 0.04], [-0.01, 0.05, 1.9]]}, {"site": "Ho", "mean": 3.33, "tensor": [[4.23, -0.03, 0.17], [-0.08, 3.57, -0.04], [-0.09, 0.16, 2.19]]}, {"site": "Si", "mean": 2.37, "tensor": [[3.03, -0.09, 0.04], [-0.04, 2.49, -0.42], [-0.32, -0.05, 1.58]]}, {"site": "S1", "mean": -1.76, "tensor": [[-2.34, 0.07, 0.17], [0.1, -1.16, 0.03], [0.29, 0.07, -1.79]]}, {"site": "S2", "mean": -1.75, "tensor": [[-1.91, -0.05, 0.01], [-0.05, -2.08, -0.2], [-0.02, -0.06, -1.27]]}, {"site": "S3", "mean": -1.83, "tensor": [[-1.96, 0.11, -0.2], [0.11, -2.34, 0.27], [-0.12, 0.17, -1.19]]}, {"site": "S4", "mean": -1.8, "tensor": [[-2.22, -0.37, -0.22], [-0.37, -1.75, 0.4], [-0.13, 0.2, -1.42]]}], "infrared_active_frequencies_cm-1": [19, 37, 40, 41, 43, 50, 54, 55, 70, 81, 84, 85, 86, 87, 89, 103, 128, 128, 137, 146, 148, 150, 152, 153, 154, 159, 159, 168, 173, 178, 189, 194, 195, 208, 226, 226, 229, 242, 242, 254, 264, 268, 278, 281, 281, 295, 299, 302, 408, 411, 411, 501, 504, 505, 540, 547, 550, 565, 569, 572], "permittivity_that_each_adds": [0.0, 0.64, 0.0, 0.0, 0.0, 0.01, 0.06, 0.0, 0.0, 0.0, 0.01, 0.27, 0.07, 0.14, 0.0, 0.88, 0.02, 0.0, 0.12, 0.0, 0.11, 0.86, 0.0, 0.0, 0.08, 0.02, 0.07, 0.06, 0.18, 0.07, 0.05, 0.0, 0.0, 0.03, 0.0, 0.01, 0.08, 0.0, 0.0, 0.04, 0.05, 0.02, 0.04, 0.0, 0.15, 0.0, 0.03, 0.03, 0.0, 0.0, 0.0, 0.15, 0.01, 0.0, 0.01, 0.03, 0.12, 0.03, 0.0, 0.04], "other_optical_frequencies_cm-1": [25, 31, 58, 66, 82, 89, 104, 137, 145, 159, 178, 189, 207, 229, 254, 278, 294, 408, 501, 539, 564], "highest_polar_longitudinal_frequency_cm-1": 589}, "structure": {"cell": {"a": 6.283, "b": 6.644, "c": 17.547}, "sites": [["Cs", "4a", -0.0002, 0.0101, 0.0311], ["Ho", "4a", 0.2076, 0.5183, 0.7281], ["Si", "4a", 0.2099, 0.0202, 0.3328], ["S", "4a", 0.0564, 0.5154, 0.0952], ["S", "4a", 0.0648, 0.7469, 0.8533], ["S", "4a", 0.1029, 0.246, 0.8443], ["S", "4a", 0.1072, 0.0756, 0.2198]], "relaxed_in": "r²SCAN+rVV10", "starting_structure": "a measured one from the Crystallography Open Database"}, "ground_state": {"method": "r²SCAN+rVV10", "program": "our DFT code", "energy_above_hull_meV_per_atom": 0, "magnetic_order_without_4f_moments": "none"}, "notes_on_the_results": {"notes": ["Of the 4.61 that the ions add to the mean permittivity, 0.88 comes from the vibration at 103 cm⁻¹ (kinetic energy 68% S and 24% Ho), 0.86 from that at 150 cm⁻¹ (55% S and 35% Ho) and 0.64 from that at 37 cm⁻¹ (69% Cs, 18% Ho and 10% S). The polar vibrations' mean frequency, weighted by what each adds and taken over inverse squares, is 80 cm⁻¹.", "The lowest optical vibration's kinetic energy is 52% Ho and 38% S, and the highest one's 63% Si and 37% S.", "The lowest frequency is too near zero to tell whether the crystal would distort, since for such a vibration a real one under 20 cm⁻¹ can't be told from an imaginary one.", "The remaining notes are on the crystal's structure and ground state.", "An estimate puts this formula's other structure higher. It rests on a stored DFT result in our DFT code's r²SCAN, shifted by a fit to the scale of our DFT code's r²SCAN+rVV10. Only the shift depends on a structure that a learned potential relaxed."]}, "run_times": {"this_property": ["Our DFT code, r²SCAN+rVV10 finite-difference Γ-point phonons with their ground state (28 atoms, 12 k-points): 32 min on 16 vCPUs (AMD EPYC).", "Our DFT code, r²SCAN DFPT permittivity and Born charges with their ground state (28 atoms, 12 k-points, 72-point k-mesh for the field's response in a reduced basis): 4.2 min on 16 vCPUs (AMD EPYC).", "Together these used 9.7 vCPU-hours."]}}